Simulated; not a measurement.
{"formula": "Na2Mn2VTe6", "space_group": "C2/m", "property": "Bader charges", "method": {"name": "r²SCAN+rVV10, with Bader's analysis of the density", "program": "our DFT code", "known_error": "In our tests on over 100 crystals, our DFT code's and VASP's mean charges of an element differed by 0.01 e in the median, and by about 0.3 e at most, in perchlorates, where our DFT code's match a calculation with all the electrons."}, "notes": ["A Bader charge is not an oxidation state: in a salt it's usually smaller, and in an alloy it also counts how the atoms share the space.", "Our own script averages the atoms' charges, and gives any maximum of the density on a bond between two like atoms of a non-metal or metalloid to those atoms.", "Electrons between the atoms, as in an electride, count as an atom's unless the density has a maximum there.", "The values leave out spin–orbit coupling.", "The remaining notes are on the crystal's structure and ground state.", "r²SCAN+rVV10 can give a metal moments that are too large, or that the real one lacks, and can choose the wrong order."], "values": {"mean_charges_e": {"Na": 0.84, "Mn": 0.94, "V": 1.17, "Te": -0.79}, "mean_basin_volumes_Å3": {"Na": 10.2, "Mn": 12.6, "V": 12.2, "Te": 41.2}}, "structure": {"cell": {"a": 6.909, "b": 11.896, "c": 7.807, "beta": 107.69}, "sites": [["Na", "4g", 0, 0.1681, 0], ["Mn", "4h", 0, 0.3326, 0.5], ["V", "2c", 0, 0, 0.5], ["Te", "4i", 0.266, 0, 0.293], ["Te", "8j", 0.2373, 0.1663, 0.7053]], "relaxed_in": "r²SCAN+rVV10", "starting_structure": "a calculated one from the Alexandria database"}, "ground_state": {"method": "r²SCAN+rVV10", "program": "our DFT code", "energy_above_hull_meV_per_atom": 47, "magnetic_order": "ferromagnetic"}, "run_times": {"this_property": ["Our DFT code, r²SCAN+rVV10 single point with Bader charges (11 atoms, 294 k-points, spin-polarised): 2.5 min on 16 vCPUs (Intel Xeon)."]}}